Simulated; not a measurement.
{"formula": "Ba2TaNbO6", "space_group": "Fm-3m", "property": "band gap", "method": {"name": "HSE06, without phonons or spin–orbit coupling", "program": "dft", "known_error": "In our tests HSE06 left no gap in two magnets that are measured to have one of about 1 eV or more."}, "notes": ["The calculation keeps the crystal's symmetry, so it could miss a gap that needs orbitals or charges to order, or atoms to pair.", "Spin–orbit coupling, which is left out, can open a gap in a partly filled 4d or 5d shell.", "An atomic sphere holds only a third to three quarters of a 4d or 5d ion's spin.", "The remaining notes are on the crystal's structure and ground state.", "Without a U, r²SCAN can turn an insulating oxide or halide with moments into a metal.", "r²SCAN can give a metal moments that are too large, or that the real one lacks, and can choose the wrong order."], "caution": "Some of these results are doubtful; see the notes after them.", "structure": {"cell": {"a": 8.198}, "sites": [["Ba", "8c", 0.25, 0.25, 0.25], ["Ta", "4a", 0, 0, 0], ["Nb", "4b", 0.5, 0.5, 0.5], ["O", "24e", 0.2474, 0, 0]], "relaxed_in": "r²SCAN", "starting_structure": "a calculated one from the Alexandria database"}, "values": {"band_gap_eV": 0.0, "sizes_of_the_largest_moments_within_atomic_spheres_μB": {"Nb": 0.48}}, "ground_state": {"method": "r²SCAN", "program": "dft", "energy_above_hull_meV_per_atom": 18, "band_gap_eV": 0.0, "band_gap_with_spin_orbit_eV": 0.0, "magnetic_order": "antiferromagnetic", "kind_of_order_is_decided_in_this_method": false}, "notes_on_the_results": {"notes": ["HSE06's state is the lower of two that were found with the d or f orbitals filled differently, by 5 meV per atom.", "The remaining notes are on the crystal's structure and ground state.", "The magnetic order is undecided, since the lowest states are too close to rank with confidence."]}, "run_times": {"this_property": ["HSE06 single point with band energies (20 atoms, 64 k-points, bands at 3 k-points, spin-polarised): 16 min on 16 vCPUs (AMD EPYC).", "PBEsol+U single point (20 atoms, 8 k-points, spin-polarised): 12 s on 4 vCPUs (AMD EPYC).", "PBEsol+U search for the lowest filling of the orbitals (20 atoms, 8 k-points, spin-polarised, light settings): 5.0 min on 4 vCPUs (AMD EPYC).", "PBEsol+U single point, 3 runs (20 atoms, 8 k-points, spin-polarised): 12 to 13 s each on 4 vCPUs (AMD EPYC), summing to 38 s.", "HSE06 single point with band energies (20 atoms, 64 k-points, bands at 3 k-points, spin-polarised): 77 s on 32 vCPUs (AMD EPYC).", "Together these used 5.3 vCPU-hours."]}}